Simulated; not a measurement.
{"formula": "Th3Pt", "space_group": "Cmcm", "property": "Bader charges", "method": {"name": "r²SCAN, with Bader's analysis of the density", "program": "our DFT code", "known_error": "In our tests on over 100 crystals, our DFT code's and VASP's mean charges of an element differed by 0.01 e in the median, and by about 0.3 e at most, in perchlorates, where our DFT code's match a calculation with all the electrons."}, "notes": ["Sites are numbered by element in the order of the structure's list, and are given only where an element's atoms differ by 0.05 e or more.", "A Bader charge is not an oxidation state: in a salt it's usually smaller, and in an alloy it also counts how the atoms share the space.", "Our own script averages the atoms' charges, and gives any maximum of the density on a bond between two like atoms of a non-metal or metalloid to those atoms.", "Electrons between the atoms, as in an electride, count as an atom's unless the density has a maximum there.", "The values leave out spin–orbit coupling."], "structure": {"cell": {"a": 3.769, "b": 11.984, "c": 10.227}, "sites": [["Th", "4c", 0, 0.0866, 0.25], ["Th", "8f", 0, 0.3647, 0.0499], ["Pt", "4c", 0, 0.7846, 0.25]], "relaxed_in": "r²SCAN", "starting_structure": "a calculated one from the Alexandria database"}, "values": {"mean_charges_e": {"Th": 0.68, "Pt": -2.05}, "charges_of_unlike_sites_e": {"Th1": 0.84, "Th2": 0.61}, "mean_basin_volumes_Å3": {"Th": 29.3, "Pt": 27.7}}, "ground_state": {"method": "r²SCAN", "program": "our DFT code", "energy_above_hull_meV_per_atom": 8, "magnetic_order": "none"}, "run_times": {"this_property": ["Our DFT code, r²SCAN single point with Bader charges (8 atoms, 432 k-points): 46 s on 4 vCPUs (Intel Xeon)."]}}